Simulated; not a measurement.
{"formula": "DyAgSe2", "space_group": "I4_1md", "property": "Bader charges", "method": {"name": "r²SCAN, with Bader's analysis of the density", "program": "our DFT code", "known_error": "In our tests on ten compounds of lanthanides with 4f in the core, our DFT code's charge on the lanthanide was 0.03 to 0.08 e higher than VASP's, and no other element's differed by more."}, "notes": ["A Bader charge is not an oxidation state: in a salt it's usually smaller, and in an alloy it also counts how the atoms share the space.", "Our own script averages the atoms' charges, and gives any maximum of the density on a bond between two like atoms of a non-metal or metalloid to those atoms.", "The remaining notes are on the crystal's structure and ground state.", "A real form can lie above another if it is made at high pressure or temperature. DFT can also misrank two forms, as r²SCAN puts rutile above anatase, and hcp Co above bcc.", "Dy is calculated as trivalent, with its 4f electrons held in the core, so their moment and levels are left out. Its PAW file is pslibrary's, regenerated with an added f projector that was set by agreement with VASP.", "r²SCAN puts Cu's and Ag's filled d levels too high, so such a compound's gap is typically 0.6 to 1.1 eV too narrow, and can close."], "values": {"mean_charges_e": {"Ag": 0.39, "Dy": 1.92, "Se": -1.15}, "mean_basin_volumes_Å3": {"Ag": 21.3, "Dy": 16.2, "Se": 30.5}}, "structure": {"cell": {"a": 5.655, "c": 12.314}, "sites": [["Ag", "4a", 0, 0, 0], ["Dy", "4a", 0, 0, 0.4644], ["Se", "4a", 0, 0, 0.2303], ["Se", "4a", 0, 0, 0.6951]], "relaxed_in": "r²SCAN", "starting_structure": "a calculated one from the Materials Project"}, "ground_state": {"method": "r²SCAN", "program": "our DFT code", "energy_above_hull_meV_per_atom": 37, "magnetic_order_without_4f_moments": "none"}, "notes_on_the_results": {"notes": ["The remaining notes are on the crystal's structure and ground state.", "The crystal lies 37 meV per atom above another structure of this formula, one built by analogy with a form of DyAgTe₂, in space group P-42_1m."]}, "run_times": {"this_property": ["Our DFT code, r²SCAN single point with Bader charges (8 atoms, 200 k-points): 12 s on 4 vCPUs (AMD EPYC)."]}}